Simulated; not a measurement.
{"formula": "B4C", "space_group": "Cm", "property": "point defect", "of": {"defect": "interstitial H"}, "method": {"name": "r²SCAN supercell at one k-point, searched from several starting structures in PBEsol, corrected for its size, and set against HSE06's band edges, with the energies of the states that are stable or nearly so from a larger supercell of 315 atoms", "program": "VASP 6.6.1, with our DFT code for the band edges and the permittivity, and pydefect 0.10.1 for the correction", "known_error": "Hydrogen's levels were 0.07 eV from measured ones on average in eight semiconductors, though in wide gaps it came out deep where a shallow state is also seen; formation energies were 0.5 eV off for Schottky and Frenkel pairs, nearly all in halides, and a like calculation of neutral oxygen vacancies was 0.8 eV off; those tests had no larger supercell."}, "notes": ["Charges from +1 to −1 were calculated, in a supercell of 120 atoms whose images lie 10.1 Å apart. There, at one mean-value k-point, away from Γ, VASP relaxed 34 defect structures with PBEsol, and then, with r²SCAN, the best at each charge that the defect held. A relaxation stops, often at its first step in the second functional, once it is predicted to gain under 4 meV more in the first or 8 meV in the second, and that gain is counted. One that runs out of steps may have up to 50 meV left. The size correction (after Kumagai and Oba) uses a static permittivity of 7.3 to 8.2 by axis.", "H₂ is taken as no richer than at 1000 K and 1 bar, and all else is at 0 K.", "Only its likeliest places were calculated, so a lower one may have been missed. Only the nearest neighbours are listed, so longer bonds may be left out. HSE06 often makes so wide a gap too narrow, by a few tenths of an eV or, in the widest, by over 2 eV, so levels may lie further from one edge or both than is given, and one just inside the true gap may be missed. The edges' error also passes into the formation energies of charged states, and of those with a shallow or localised carrier.", "The remaining notes are on the crystal's structure and ground state.", "The gap in r²SCAN is typically 20 to 30% too narrow, by our tests."], "values": {"host_band_gap_eV": 3.8, "stable_charges": [1, -1], "transition_levels": [{"charges": "+1/-1", "above_valence_band_eV": 2.35, "below_conduction_band_eV": 1.45}], "formation_energy_with_fermi_level_at_valence_band_top_eV": {"+1": 0.52, "0": 3.51, "-1": 5.23}, "formation_energy_with_fermi_level_in_mid_gap_eV": 2.42, "growth_for_these_energies": {"favours_the_defect": "most", "chemical_potentials_from_elements_at_0_K_eV": {"H": -0.71}, "in_equilibrium_with": ["H₂ gas at 1000 K and 1 bar"]}}, "structure": {"cell": {"a": 8.753, "b": 5.594, "c": 5.045, "beta": 118.8}, "sites": [["B", "2a", 0, 0, 0], ["B", "2a", 0.1853, 0, 0.6569], ["B", "2a", 0.3835, 0, 0.6313], ["B", "2a", 0.694, 0, 0.8085], ["B", "4b", 0.0249, 0.1625, 0.324], ["B", "4b", 0.1327, 0.2567, 0.1186], ["B", "4b", 0.251, 0.2543, 0.5142], ["B", "4b", 0.3567, 0.161, 0.3041], ["C", "2a", 0.1965, 0, 0.9945], ["C", "2a", 0.5729, 0, 0.9234], ["C", "2a", 0.8176, 0, 0.701]], "relaxed_in": "r²SCAN", "starting_structure": "a calculated one from the Alexandria database"}, "ground_state": {"method": "r²SCAN", "program": "our DFT code", "energy_above_hull_meV_per_atom": 0, "magnetic_order": "none"}, "notes_on_the_results": {"notes": ["Aligned by the mean electrostatic potential, HSE06's valence-band top lies 0.44 eV below r²SCAN's, and its conduction-band bottom 0.12 eV above r²SCAN's, whose gap is 3.24 eV with the supercell's settings. Unless it is said below, a deep level stays put while those edges move, so its depth changes by that edge's shift.", "With r²SCAN, VASP also relaxed the states that are stable or nearly so in a larger supercell, of 315 atoms whose images lie 13.3 Å apart, and corrected them likewise. That changed their energies by 0.00 eV at +1, +0.01 eV at 0 and +0.06 eV at −1. The results include those changes, while the structures and any other state's energy are the first cell's. Counting from the valence-band top, the first cell alone gave (+1/−1) at 2.32 eV.", "The level (+1/−1) takes more than one electron at once (negative U), and there the charge 0 lies 0.64 eV higher.", "At a charge of +1, it has 2 B at 1.26 Å. At a charge of −1, it has 1 B at 1.16 Å."]}, "run_times": {"this_property": ["Our DFT code, r²SCAN single point (15 atoms, 80 k-points): 5 s on 4 vCPUs (AMD EPYC).", "Our DFT code, HSE06 single point with band energies (15 atoms, 60 k-points, bands at 4 k-points): 23 s on 16 vCPUs (AMD EPYC).", "Our DFT code, r²SCAN single point with band energies (15 atoms, 180 k-points, bands at 4 k-points): 7 s on 4 vCPUs (AMD EPYC).", "Our DFT code, r²SCAN DFPT Γ-point phonons, permittivity and Born charges with their ground state (15 atoms, 80 k-points, 80-point k-mesh for the density and further k-points of its own for the field's response): 17 s on 16 vCPUs (AMD EPYC).", "pydefect, finite-size charge corrections, 36 runs: 2 to 4 s each on 4 vCPUs, summing to 97 s.", "Its runs, timed or not, include those on the perfect crystal, and any on an element, but not those behind its hull of competing phases."]}}